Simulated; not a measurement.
{"formula": "NaCeIn2I6", "space_group": "R3", "property": "effective masses", "method": {"name": "r²SCAN+U without spin–orbit coupling or phonons, as the bare bands' conductivity masses, averaged over each edge's carriers at 300 K", "program": "The DFT code and BoltzTraP2 26.3.1", "known_error": "We have no test on magnets or on bands as narrow as its electrons', whose masses depend strongly on the functional and the U, and whose real carriers often hop as small polarons."}, "notes": ["A carrier's mass is the harmonic mean over directions.", "The distance to the next band is the least at one k-point, among the states within 0.1 eV of the edge.", "A density-of-states mass is that of one band with both spins which would hold as many carriers.", "Spin–orbit coupling on its heavy atoms can change the masses markedly.", "The moments are held in their order, which a real crystal may have lost at 300 K. Another order, even of nearly the same energy, can halve or double a heavy mass.", "Values are capped at 50 mₑ. A heavier mass is only rough, and the interpolation's noise can make it far too light.", "These masses can depend strongly on the U, and with the same U two codes differed by a quarter in one of our tests. Real carriers in such a crystal may hop as small polarons, which are left out.", "Coordinates of k are in the reciprocal axes of the conventional cell.", "The remaining notes are on the crystal's structure and ground state.", "The ground state leaves out spin–orbit coupling, which may narrow its gap.", "In our tests on UO₂, CeO₂ and CeF₃, the gap in r²SCAN+U was about 1 to 3 eV too narrow (against the measured gaps in Chen and Kaltsoyannis, J. Phys. Chem. C 126, 11426, 2022; Lukens et al., Chemical Science, 2023; and Itoh et al., Journal of Luminescence, 2009).", "r²SCAN+U can choose the wrong magnetic order, or give one to a crystal that really has none."], "caution": "Some of these results are doubtful; see the notes after them.", "structure": {"cell": {"a": 8.522, "c": 21.514}, "sites": [["Na", "3a", 0, 0, 0], ["Ce", "3a", 0, 0, 0.495], ["In", "3a", 0, 0, 0.2918], ["In", "3a", 0, 0, 0.7972], ["I", "9b", 0.067, 0.3404, 0.5722], ["I", "9b", 0.0642, 0.7084, 0.0707]], "relaxed_in": "r²SCAN+U (U = 1 eV on Ce)", "starting_structure": "a calculated one from the Alexandria database"}, "values": {"electron_mass_mₑ": "over 50", "electron_masses_by_direction_mₑ": {"in the ab plane": "over 50", "along c": "over 50"}, "electron_density_of_states_mass_mₑ": 21, "effective_density_of_conduction_states_at_300_K_per_cm3": 2.4e+21, "conduction_bottom_at": "zone-boundary point k = (0.5, 0, 0.5)", "distance_to_the_next_conduction_band_of_its_spin_eV": 0.0, "distance_to_the_conduction_bottom_of_the_other_spin_eV": 0.89, "hole_mass_mₑ": 1.6, "hole_masses_by_direction_mₑ": {"in the ab plane": 1.3, "along c": 4.0}, "hole_density_of_states_mass_mₑ": 1.7, "effective_density_of_valence_states_at_300_K_per_cm3": 5.4e+19, "valence_top_at": "Γ", "distance_to_the_next_valence_band_of_its_spin_eV": 0.14, "distance_to_the_valence_top_of_the_other_spin_eV": 0.0}, "ground_state": {"method": "r²SCAN+U", "program": "dft", "energy_above_hull_meV_per_atom": 31, "magnetic_order": "ferromagnetic", "kind_of_order_is_decided_in_this_method": false}, "notes_on_the_results": {"notes": ["Electrons, whose edge lies at the zone-boundary point k = (0.5, 0, 0.5): 140 mₑ in the ab plane and 93 along c, with a harmonic mean of 120. Their density-of-states mass, that of one band with both spins which would hold as many carriers as all their valleys do, is 20.6 mₑ. At the edge's own wavevector, the next band of its spin lies 0.04 eV higher. Among the states within 0.1 eV of the edge, that vertical distance falls to zero. The other spin's edge lies about 0.89 eV higher.", "The gap of these bands, 1.84 eV, is well under HSE06's, 3.26, so their edges may be other states than the real ones, or have other shapes.", "The conduction band may be cerium's 4f, which r²SCAN misplaces.", "The remaining notes are on the crystal's structure and ground state.", "The magnetic order is undecided, since the lowest states are too close to rank with confidence. The spins lie 8.5 Å or more apart and hardly couple, so they would be paramagnetic at all but the lowest temperatures."]}, "run_times": {"this_property": ["r²SCAN+U single point with band energies, 5 runs (10 atoms, 128 k-points, spin-polarised): from 6.4 min (bands at 64 k-points) to 14 min (bands at 320 k-points) on 16 vCPUs (Intel Xeon), summing to 51 min.", "BoltzTraP2, band interpolation and Boltzmann transport (10 atoms, 8 bands, 205 irreducible k-points): 5 s on 4 vCPUs (AMD EPYC).", "Together these used 14 vCPU-hours."]}}